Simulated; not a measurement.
{"formula": "Si(CN2)2", "space_group": "Pn-3m", "property": "doping limits", "method": {"name": "r²SCAN supercells of the charged native defects, at one k-point, corrected for their size, and set against HSE06's band edges", "program": "VASP 6.6.1, with our DFT code for the band edges and the permittivity, and pydefect 0.10.1 for the correction", "known_error": "Where two crystals' limits differed by 0.75 eV or more, the one with the lower value had reached the higher measured carrier density in 26 of 26 p-type pairs, mostly against three oxides, and 36 of 47 n-type ones, and in wide gaps the limits can be too hopeful by 0.7 eV or more."}, "notes": ["The limits are from vacancies of Si, C and N; interstitial Si, C and N; the antisites N on Si, N on C, Si on N and C on N. Net charges are in brackets, with any spin. With its electrons paired, each is taken at its usual charges, or, if it has none, at growing charges of both signs, up to one that is too great for it, and beyond 4 only as far as its ions' full charges lead. Unpaired electrons are tried where one of those states has a level for them. A listed state needn't be the defect's stable one anywhere in the gap, and at a high charge may include carriers that the host traps beside it. The supercell has 56 atoms, and its images lie 11.5 Å apart. There, at one mean-value k-point, away from Γ, VASP relaxed 73 defect structures with PBEsol, and then, with r²SCAN, each defect's best at each charge that it held. A relaxation stops, often at its first step in the second functional, once it is predicted to gain under 4 meV more in the first or 8 meV in the second, and that gain is counted. One that runs out of steps may have up to 50 meV left. The size correction (after Kumagai and Oba) uses a static permittivity of 4.5.", "A limit is the Fermi level at which the first of these native defects costs nothing, and says nothing of whether a dopant dissolves or is shallow.", "The remaining notes are on the crystal's structure and ground state.", "The gap in r²SCAN is typically 20 to 30% too narrow, by our tests."], "caution": "Some of these results are doubtful; see the notes after them.", "values": {"host_band_gap_eV": 5.57, "p_type_limit_above_valence_band_eV": null, "n_type_limit_below_conduction_band_eV": null, "growth_for_these_limits": "the only one that competing phases leave"}, "structure": {"origin_choice": 2, "cell": {"a": 6.641}, "sites": [["Si", "2a", 0.25, 0.25, 0.25], ["C", "4b", 0, 0, 0], ["N", "8e", 0.1043, 0.1043, 0.1043]], "relaxed_in": "r²SCAN", "starting_structure": "a calculated one from the Materials Project"}, "ground_state": {"method": "r²SCAN", "program": "our DFT code", "energy_above_hull_meV_per_atom": 222, "magnetic_order": "none"}, "notes_on_the_results": {"notes": ["The perfect crystal gains by a distortion that a defect or a carrier set off in another calculation, so it is probably unstable at 0 K, and these numbers are for the undistorted form.", "Aligned by the mean electrostatic potential, HSE06's valence-band top lies 0.55 eV below r²SCAN's, and its conduction-band bottom 0.19 eV above r²SCAN's, whose gap is 4.82 eV with the supercell's settings. HSE06 can make a gap this wide too narrow, and both limits too hopeful. In our tests the limits were up to 0.7 eV too hopeful in main-group oxides and nitrides, and the gaps fell shortest in salts, while those of titanates and a tantalate were about right. The chemical potentials are bounded by the crystal's competing phases, calculated in our DFT code with r²SCAN at 0 K, and by N₂ at 1000 K and 1 bar, with free energies from CODATA and the NIST-JANAF tables. Any lower form of its own formula is ignored. These energies put the crystal 216 meV per atom above its competing phases of other formulas, so it is taken as level with them, which narrows the chemical potentials' range or fixes them. No growth is in equilibrium with so unstable a crystal. Its own atoms' chemical potentials are on average 0.22 eV higher than those that are used, and one element's may be many times that, which could shift a limit either way.", "p-type limit: not settled, since the whole cell rearranged around interstitial Si (4+), which might pin first. The structures that did settle put it at −0.25 eV or more, counted from the valence-band top into the gap. Only with the Fermi level at that value would the N vacancy (+) cost nothing. This is with chemical potentials, counted from the elements at 0 K, of −2.99 eV for Si, 0.00 eV for C and 0.00 eV for N, in equilibrium with elemental C and solid Si₃N₄ from the Materials Project. By these energies the crystal can't form from N₂ at 1000 K and 1 bar (−1.03 eV for N).", "In that growth, with the Fermi level at the valence-band top, the formation energies, in the order in which the donors would pin it, are 0.25 eV for the N vacancy (+), 0.97 eV for N on C (+), 2.59 eV for interstitial C (2+), 4.02 eV for interstitial N (3+), 2.99 eV for interstitial N (2+, spin 1/2), 5.03 eV for Si on N (2+, spin 1/2), 4.05 eV for interstitial N (+), 4.10 eV for interstitial C (+, spin 1/2), 5.07 eV for Si on N (+) and 5.85 eV for N on Si (+, spin 1). Where a defect costs more at a greater charge, by these energies it never takes that charge with the Fermi level in the gap. For a lower form of interstitial N (+), a lower form of interstitial N (3+), N on Si (3+), N on Si (2+) and Si on N (3+) there is only a rough estimate from PBEsol, by which each would pin the Fermi level later. Around the N vacancy (+), its nearest C (at first 1.20 Å away) moves about 0.5 Å inwards.", "n-type limit: not settled, since the whole cell rearranged around the N vacancy (3−), the Si vacancy (4−), one form of interstitial N (−), interstitial N (3−), N on Si (3−), N on Si (5−) and N on Si (7−), which might pin first. The structures that did settle put it at −0.13 eV or more, counted from the conduction-band bottom into the gap. Only with the Fermi level at that value would C on N (−) cost nothing. This is in the same growth.", "In that growth, with the Fermi level at the conduction-band bottom, the formation energies, in the order in which the acceptors would pin it, are 0.13 eV for C on N (−), 0.54 eV for interstitial N (−), 1.59 eV for the N vacancy (−), 4.50 eV for N on Si (−) and 4.63 eV for Si on N (−). For the C vacancy (4−), a lower form of N on Si (−), N on Si (2−), Si on N (3−) and Si on N (2−) there is only a rough estimate from PBEsol, by which each would pin the Fermi level later. C on N (−) has 1 C at 1.25 Å and 1 Si at 1.72 Å, where N had 1 C at 1.20 Å and 1 Si at 1.68 Å.", "The N vacancy (3+), the N vacancy (2+), interstitial C (4+), interstitial C (3+), Si on N (5+) and Si on N (4+) are left out, since each doesn't hold that charge here, and takes electrons from the valence band or from distant atoms. Whether a defect holds a charge was tested only in PBEsol or r²SCAN, so a state that is left out might be held with the Fermi level between r²SCAN's band edge and HSE06's."]}, "run_times": {"this_property": ["Our DFT code, r²SCAN single point (14 atoms, 32 k-points): 8 s on 4 vCPUs (Intel Xeon Platinum 8375C).", "Our DFT code, HSE06 single point with band energies (14 atoms, 3×3×3 k-mesh, bands at 5 k-points): 19 s on 16 vCPUs (AMD EPYC).", "Our DFT code, r²SCAN single point with band energies (14 atoms, 54 k-points, bands at 4 k-points): 4 s on 4 vCPUs (Intel Xeon 6975P-C).", "Our DFT code, r²SCAN DFPT Γ-point phonons, permittivity and Born charges with their ground state (14 atoms, 32 k-points, further k-points of its own for the field's response): 32 s on 4 vCPUs (Intel Xeon 6975P-C).", "pydefect, finite-size charge corrections, 89 runs: 1 to 4 s each on 4 vCPUs, summing to 3.2 min.", "Our DFT code, r²SCAN DFPT permittivity and Born charges with their ground state (14 atoms, 32 k-points, further k-points of its own for the field's response): 12 s on 4 vCPUs (AMD EPYC).", "Our DFT code, RPA@r²SCAN dielectric matrix at one q-point with its ground state (14 atoms, 4 k-points, 1,222 empty bands, 150 eV screening cutoff): 36 s on 16 vCPUs (AMD EPYC).", "Our DFT code, DD-RSH-CAM single point (14 atoms, 3×3×3 k-mesh): 8 s on 16 vCPUs (AMD EPYC).", "Our DFT code, DD-RSH-CAM's screened stand-in single point with band energies (14 atoms, 3×3×3 k-mesh, bands at 5 k-points): 30 s on 16 vCPUs (AMD EPYC).", "Its runs, timed or not, include those on the perfect crystal, and any on an element, but not those behind its hull of competing phases."]}}